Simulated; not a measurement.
{"formula": "GaAlP2", "space_group": "I-42d", "property": "point defect", "of": {"defect": "Al on Ga's site"}, "method": {"name": "HSE06 supercell at one k-point, with the atoms held where r²SCAN left them after a search in PBEsol, and corrected for its size", "program": "VASP 6.6.1, with our DFT code for the band gap and the permittivities, and pydefect 0.10.1 for the correction", "known_error": "This sort of defect wasn't checked systematically, but donors' levels deeper than 0.1 eV were 0.3 eV from measured ones on average, and anion vacancies' 0.5 eV."}, "notes": ["VASP then ran HSE06 on one of the defect's structures and on the perfect cell, with the atoms held. Those are the states that were stable in r²SCAN or might become so, and the hybrid hasn't tested any other charge. The valence-band top is the perfect cell's highest level, moved by r²SCAN's step from its k-point to the true top, and the gap of 2.3 eV is HSE06's by our DFT code.", "An electron that might trap itself beside it wasn't sought. Only the nearest neighbours are listed, so longer bonds may be left out.", "The remaining notes are on the crystal's structure and ground state.", "The gap in r²SCAN is typically 20 to 30% too narrow, by our tests."], "caution": "Some of these results are doubtful; see the notes after them.", "structure": {"cell": {"a": 5.465, "c": 10.935}, "sites": [["Ga", "4a", 0, 0, 0], ["Al", "4b", 0, 0, 0.5], ["P", "8d", 0.2496, 0.25, 0.125]], "relaxed_in": "r²SCAN", "starting_structure": "a calculated one from the Alexandria database"}, "values": {"host_band_gap_eV": 2.28, "stable_charges": [0], "transition_levels": []}, "ground_state": {"method": "r²SCAN", "program": "our DFT code", "energy_above_hull_meV_per_atom": 4, "magnetic_order": "none"}, "notes_on_the_results": {"notes": ["Charges from +2 to −2 were calculated, in a supercell of 48 atoms whose images lie 10.2 Å apart. There, at one mean-value k-point, away from Γ, VASP relaxed 15 defect structures with PBEsol, and then, with r²SCAN, the best at each charge that the defect held. A relaxation stops, often at its first step in the second functional, once it is predicted to gain under 4 meV more in the first or 8 meV in the second, and that gain is counted. One that runs out of steps may have up to 50 meV left. The size correction (after Kumagai and Oba) uses a static permittivity of 10.4.", "The defect is neutral at every Fermi level, with no level found in the gap. No positive state was found to be stable in the gap. No negative state was found to be stable in the gap.", "Counting from the valence-band top, the study from r²SCAN's energies, in the same gap, has no level in the gap.", "At a charge of 0, it has 4 P at 2.36 Å, where Ga had 4 P at 2.37 Å.", "Another form of this crystal is 1 meV per atom lower, so this one may be unstable to a distortion that this supercell can't hold."]}, "run_times": {"this_property": ["Our DFT code, r²SCAN single point (8 atoms, 75 k-points): 6 s on 4 vCPUs (AMD EPYC).", "Our DFT code, HSE06 single point with band energies (8 atoms, 75 k-points, bands at 3 k-points): 28 s on 16 vCPUs (AMD EPYC).", "Our DFT code, r²SCAN single point with band energies (8 atoms, 147 k-points, bands at 4 k-points): 9 s on 4 vCPUs (AMD EPYC).", "Our DFT code, r²SCAN DFPT Γ-point phonons, permittivity and Born charges with their ground state (8 atoms, 5×5×5 k-mesh, further k-points of its own for the field's response): 27 s on 16 vCPUs (AMD EPYC).", "pydefect, finite-size charge corrections, 13 runs: 2 to 3 s each on 4 vCPUs (AMD EPYC), summing to 27 s.", "Its runs, timed or not, include those on the perfect crystal, and the semilocal search for the defect's structures."]}}